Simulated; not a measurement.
{"formula": "LaRhIrO6", "space_group": "P-31c", "property": "altermagnetism and spin splitting", "method": {"name": "r²SCAN", "program": "dft", "known_error": "Its classing of a given order agreed with a second analysis for all 137 antiferromagnets in our tests, so it is as sure as the calculated order and structure."}, "notes": ["In the calculated order, spins are parallel out to 3.02 Å, and opposed in all of the Ir–Rh pairs at 5.14 Å and in none of the Ir–Ir pairs at 5.22 Å. The real crystal's pattern can be another.", "The values leave out spin–orbit coupling.", "The remaining notes are on the crystal's structure and ground state.", "The magnetic orders were compared without spin–orbit coupling, which is strong on Rh and Ir, and can change which is lowest.", "r²SCAN can choose the wrong magnetic order, or give one to a crystal that really has none."], "caution": "The crystal's structure or ground state is in some doubt; see the notes after the results.", "values": {"is_altermagnet": false, "largest_spin_moment_within_a_sphere_μB": 0.89}, "structure": {"cell": {"a": 5.223, "c": 10.284}, "sites": [["La", "2b", 0, 0, 0], ["Rh", "2c", "1/3", "2/3", 0.25], ["Ir", "2d", "2/3", "1/3", 0.25], ["O", "12i", 0.007, 0.3706, 0.6461]], "relaxed_in": "r²SCAN", "starting_structure": "a calculated one from the Alexandria database"}, "ground_state": {"method": "r²SCAN", "program": "dft", "energy_above_hull_meV_per_atom": 47, "magnetic_order": "antiferromagnetic"}, "notes_on_the_results": {"notes": ["It isn't an altermagnet, since an inversion takes one spin's atoms to the other's, which makes the two spins' bands the same at every k-point. None of the orders that were searched is one.", "The remaining notes are on the crystal's structure and ground state.", "Without a U, the gap in r²SCAN of a compound with moments on an open d shell can be several times too narrow."]}}